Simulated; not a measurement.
{"formula": "Sr4CuAg3", "space_group": "Pmm2", "property": "relaxed structure and formation energy", "method": {"name": "r²SCAN", "program": "dft", "known_error": "On alloys and other crystals with few anions or none in our tests, it missed measured formation enthalpies by 0.05 eV per atom and volumes by 1.5% on average. Its competing phases and elements may have used any of our builds. Put on one zero, their energies agreed within 0.13 meV per atom in nine of ten, but about one magnetic run in fifty ended in another state."}, "notes": ["A learned potential took the relaxation's first steps, and DFT finished it. No distortion of lower symmetry was looked for, except any that an order of spins or orbitals brings, so the crystal may be unstable against one.", "The hull is built from a list of measured and predicted phases of these elements, in the same method. Most of those were relaxed by a learned potential and then loosely by DFT, which in a few left the potential's cell as it was.", "In our tests the cohesive energies of 22 transition metals missed by 0.4 eV per atom on average, and a compound carries its elements' errors in proportion.", "The states at the Fermi level are averaged over about 0.1 eV.", "A label such as Sr1 counts that element's sites, in the structure's order.", "The formation energy is relative to fcc Sr (ferromagnetic in r²SCAN, unlike the real metal; the moments lower that metal by about 8 meV per Sr atom), fcc Cu and fcc Ag.", "Our list of phases has no other structure of this formula, so none was compared."], "values": {"formation_energy_eV_per_atom": -0.216, "energy_above_hull_meV_per_atom": 20, "cohesive_energy_eV_per_atom": 2.68, "band_gap_eV": 0.0, "states_at_fermi_level_per_eV_per_atom": 0.59, "unenhanced_sommerfeld_coefficient_mJ_per_K2_per_mol_of_atoms": 1.4, "density_g_per_cm3": 4.97, "volume_Å3_per_atom": 30.81, "magnetic_order": "none", "dimensions_of_bonding": 3, "is_polar": true, "nearest_neighbours_Å": {"Cu–Ag": 2.72, "Ag–Ag": 2.86, "Sr–Cu": 3.22, "Sr–Ag": 3.23}, "neighbours": {"Sr1": "6 Ag (4 at 3.34 and 2 at 3.37 Å), 1 Cu at 3.50 Å and 6 Sr (2 at 4.11 and 4 at 4.12 Å)", "Sr2": "7 Ag (4 at 3.34, 2 at 3.36 and 1 at 3.55 Å) and 6 Sr (2 at 4.11 and 4 at 4.17 Å)", "Sr3": "2 Cu at 3.22 Å, 5 Ag (4 at 3.36 and 1 at 3.49 Å) and 6 Sr (2 at 4.00 and 4 at 4.17 Å)", "Sr4": "3 Ag (2 at 3.23 and 1 at 3.43 Å), 4 Cu at 3.36 Å and 6 Sr (2 at 4.00 and 4 at 4.12 Å)", "Cu": "2 Ag at 2.72 Å (118° apart) and 7 Sr (2 at 3.22, 4 at 3.36 and 1 at 3.50 Å)", "Ag1": "2 Cu at 2.72 Å (118° apart) and 7 Sr (2 at 3.23, 4 at 3.36 and 1 at 3.55 Å)", "Ag2 and Ag3": "2 Ag at 2.86 Å (109° apart) and 7 Sr at 3.34 to 3.49 Å"}, "lowest_mixture_of_other_formulas": [{"formula": "SrAg", "space_group": "Pnma", "share_of_atoms": 0.75, "formation_energy_eV_per_atom": -0.289, "structure_is_from": "the Materials Project"}, {"formula": "SrCu", "space_group": "P6_3/mmc", "share_of_atoms": 0.25, "formation_energy_eV_per_atom": -0.076, "structure_is_from": "the Materials Project"}], "energy_above_that_mixture_meV_per_atom": 20}, "structure": {"cell": {"a": 4.465, "b": 4.667, "c": 11.829}, "sites": [["Sr", "1a", 0, 0, 0], ["Sr", "1b", 0, 0.5, 0.2856], ["Sr", "1c", 0.5, 0, 0.5085], ["Sr", "1d", 0.5, 0.5, 0.7832], ["Cu", "1a", 0, 0, 0.7041], ["Ag", "1b", 0, 0.5, 0.5854], ["Ag", "1c", 0.5, 0, 0.2136], ["Ag", "1d", 0.5, 0.5, 0.0736]], "relaxed_in": "r²SCAN", "before_relaxation": {"source": "a calculated one from the Alexandria database", "space_group": "Pmm2", "cell": {"a": 4.529, "b": 4.666, "c": 11.936}, "sites": [["Sr", "1a", 0, 0, 0], ["Sr", "1b", 0, 0.5, 0.2857], ["Sr", "1c", 0.5, 0, 0.5085], ["Sr", "1d", 0.5, 0.5, 0.7833], ["Cu", "1a", 0, 0, 0.7077], ["Ag", "1b", 0, 0.5, 0.5829], ["Ag", "1c", 0.5, 0, 0.2162], ["Ag", "1d", 0.5, 0.5, 0.0715]]}}, "notes_on_the_results": {"notes": ["The relaxed crystal is itself among the listed phases, one from Alexandria.", "No lower state came from starting with parallel or opposed spins."]}, "run_times": {"relaxation_and_ground_state": ["The learned potential PET-MAD, first guess at the structure, which DFT may not use (8 atoms): 13 s on 4 vCPUs (AMD EPYC).", "r²SCAN single point, 12 runs (8 atoms): from 14 s (128 k-points, light settings) to 43 s (36 k-points, spin-polarised) on 4 vCPUs (AMD EPYC), summing to 5.6 min.", "r²SCAN relaxation (8 atoms, 168 k-points, 4 steps): 14 s on 16 vCPUs (AMD EPYC).", "r²SCAN single point with band energies (8 atoms, 196 k-points, bands at 158 k-points): 14 s on 16 vCPUs (AMD EPYC).", "Together these used 31 vCPU-minutes."]}}